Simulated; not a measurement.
{"formula": "Sc4Rh2Pd", "space_group": "R-3m", "property": "surface energy and work function", "of": {"face": "(0 1 -1 2)", "terminations": ["2 Sc, with 2 Rh at 0.93 Å beneath it as cut", "Pd, with 2 Sc at 0.92 Å beneath it as cut"]}, "method": {"name": "r²SCAN on a slab", "program": "dft", "known_error": "In our r²SCAN tests, work functions were 0.2 eV too low on average and up to 0.7 (37 faces of 16 crystals), and five elements' mean surface energies within 21% of measurement; compounds' are untested."}, "notes": ["The surface stress is rough: in our test on one face of a metal, it went from 0.8 to 1.9 N/m with the mesh and the thickness.", "The cut breaks 16.8 Sc–Sc (3.14 to 3.32 Å), 11.2 Sc–Pd (2.81 to 2.84 Å), 11.2 Sc–Rh (2.74 to 2.82 Å) and 8.4 Rh–Pd (3.18 Å) bonds per nm², for the two new faces together.", "The slab's two sides differ, so its energy and stress are their means, and any pair of numbers is in the order of the terminations.", "The slab is bare and stoichiometric. A learned potential (PET-OMat) chose its cut and starting positions, from which r²SCAN relaxed it, with its middle held. A reconstruction may have been missed, and no other thickness was tried."], "structure": {"cell": {"a": 4.541, "c": 22.188}, "sites": [["Sc", "6c", 0, 0, 0.1279], ["Sc", "6c", 0, 0, 0.3793], ["Rh", "6c", 0, 0, 0.2522], ["Pd", "3a", 0, 0, 0]], "relaxed_in": "r²SCAN", "starting_structure": "a calculated one from the Alexandria database", "slab": {"atoms": 28, "thickness_A": 14.8, "surface_cell": {"a": 4.54, "b": 7.85, "gamma": 90.0}}}, "values": {"mean_surface_energy_J_per_m2": 1.42, "work_function_eV": [2.85, 3.47], "mean_tensile_surface_stress_averaged_over_directions_N_per_m": 2.5, "outer_atoms_move_out_from_slab_middle_A": [{"Sc": -0.03}, {"Pd": -0.3}]}, "ground_state": {"method": "r²SCAN", "program": "dft", "energy_above_hull_meV_per_atom": 36, "magnetic_order": "none"}, "notes_on_the_results": {"notes": ["Another cut of this face gives 1.41 J/m²."]}, "run_times": {"this_property": ["The learned potential PET-OMat, first guess at the structure, which DFT may not use (7 atoms): 8 s on 4 vCPUs (AMD EPYC).", "The learned potential PET-OMat, screening and relaxations of candidate slabs, 3 runs (at most 112 atoms): from 35 s (1 face) to 2.0 min (14 faces) on 16 vCPUs, summing to 3.3 min.", "r²SCAN relaxation in a fixed cell, 4 runs (cell with vacuum, 4 steps): from 10 s (14 atoms, 64 k-points) to 2.6 min (56 atoms, 20 k-points) on 16 vCPUs (Intel Xeon), summing to 4.9 min.", "r²SCAN single point, 4 runs: from 32 s (14 atoms, 144 k-points, cell with vacuum) to 2.5 min (7 atoms, 1,512 k-points) on 4 vCPUs (Intel Xeon), summing to 6.2 min.", "r²SCAN single point, 4 runs: from 45 s (28 atoms, 84 k-points, cell with vacuum) to 72 s (56 atoms, 42 k-points, cell with vacuum) on 16 vCPUs, summing to 4.2 min.", "Together these used 3.7 vCPU-hours.", "These runs were for 4 cuts of its faces together."]}}